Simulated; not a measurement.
{"formula": "Nb4Ga2N", "space_group": "Pbam", "property": "optical response and colour of a metal", "method": {"name": "r²SCAN", "program": "dft", "known_error": "In our tests on 21 metals, its reflectance near 633 nm missed the measured one by 4 percentage points in the median, but by 19 to 28 in copper, TiN and AuAl₂, and in an earlier test by 38 in VN."}, "notes": ["The spectrum is that of independent particles, without local fields or spin–orbit coupling. The free electrons' damping isn't calculated, but taken as 0.1 eV. The transitions between bands are smeared by 0.1 eV, and their lifetimes, which would smooth peaks and dips, are left out.", "A reflectance is a flat surface's at normal incidence, and the colour is that of its mirror reflection in daylight. They and ε are means over polarisations. The film is free-standing and has that mean ε, and the sunlight is AM1.5G. The sphere is far smaller than the wavelength, and a value for a range is a mean over photon energy.", "The lowest plasmon is taken as the first energy at which ε₁ rises through zero with an ε₂ under 2, or under 5 if that zero is sharp. The strongest peak of energy loss can lie far higher. Over 8 eV ε₁ often grazes zero, so the plasmon can be many eV wide, and another zero could have counted. Its energy hasn't been tested against measurement."], "values": {"unscreened_plasma_energy_of_free_electrons_eV": 2.94, "least_unscreened_plasma_energy_over_polarisations_eV": 1.92, "polarisation_of_plasmon_and_onset": "along c", "lowest_plasmon_eV": 18.52, "interband_onset_eV": null, "reflectance_percent": {"450 nm": 52, "550 nm": 53, "633 nm": 53, "650 nm": 53}, "permittivity_at_633_nm": {"ε1": 7.8, "ε2": 25}, "interband_ε2": {"0.5 eV": 50, "0.75 eV": 36, "1 eV": 31, "1.25 eV": 26, "1.5 eV": 26, "2 eV": 24, "3 eV": 18, "5 eV": 11}, "colour_CIELAB": {"L*": 78, "a*": 0, "b*": 1, "C*": 1}, "sunlight_absorbed_by_an_opaque_piece_percent": 45, "daylight_through_a_10_nm_film_percent": 18, "width_of_hyperbolic_range_eV": 0.0, "absorption_of_a_small_sphere_in_water_um2_per_um3": {"400 to 700 nm": 11, "700 to 1350 nm": 4.4}, "mean_interband_ε2_from_800_to_2500_nm": 32}, "structure": {"cell": {"a": 7.201, "b": 9.899, "c": 3.086}, "sites": [["Nb", "4g", 0.1795, 0.0793, 0], ["Nb", "4h", 0.1381, 0.8037, 0.5], ["Ga", "4g", 0.0615, 0.372, 0], ["N", "2b", 0, 0, 0.5]], "relaxed_in": "r²SCAN", "starting_structure": "a calculated one from the Alexandria database"}, "ground_state": {"method": "r²SCAN", "program": "dft", "energy_above_hull_meV_per_atom": 130, "magnetic_order": "none"}, "notes_on_the_results": {"notes": ["The free electrons' plasma energy is 2.94 eV (1.9 along a, 2.1 along b and 4.2 along c). The plasmon is given for light polarised along c, where the crystal conducts best. That polarisation's ε₁ first rises through zero at 1.32 eV, but with an ε₂ of 23 that is too damped to count as a plasmon. The lowest zero that is sharp, or has little loss, is the plasmon at 18.52 eV.", "For light polarised along c, the ε₂ of the transitions between bands is already over 1 at 0.3 eV, the lowest energy that is looked at, so no onset is given. A clear window, in which it stays under 1 just above the plasmon, is looked for only where the plasmon lies under 5 eV.", "The absorption of a small sphere of it in water has no strong, clear peak between 0.5 and 5 eV, but rises to 45 μm² per μm³ by 5 eV. The sphere's plasmon needs ε₁ near −3.5 and a small ε₂.", "From 2.94 eV to 6.26 eV, ε₁ is negative for one polarisation and positive for another, and that is the widest of several such stretches. But to count as hyperbolic it has to be larger in size than ε₂ in both, and no such range is 0.05 eV wide. Within that stretch it comes nearest at 3.71 eV, where ε is −3.8 + 13i along a, 0.51 + 12i along b and 4.2 + 14i along c."]}, "run_times": {"this_property": ["r²SCAN single point with independent-particle optics (14 atoms, 252 k-points, 63-point k-mesh for the optics, 193 bands, k·p interpolation between the k-points): 2.9 min on 4 vCPUs (Intel Xeon)."]}}